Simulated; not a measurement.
{"material": "amorphous SiO₂/largely crystalline HfO₂ with an oxide layer of 50% La and 50% Na, at 10.9×10¹⁴ cations/cm²", "family": "thinner and thicker dipole layers between amorphous silica and largely crystalline hafnia", "design": {"dopant": "Na", "codopant": "La", "share": 50, "cations": 12}, "added_cations_1e14_per_cm2": {"La": 5.44, "Na": 5.44}, "method": "Learned potentials made this structure. NEP89 quenched the two films, and PET-MAD relaxed them, and then, with every mass set to 25 u, melted the middle of the stack at 5000 K, held it at 3200 K for 4.5 ps, cooled it to 1400 K in 9 ps and then to 100 K, and relaxed it. r²SCAN at 500 eV (PAW, Γ point, dipole correction) then relaxed it for up to 12 steps, towards 0.12 eV/Å. Atoms tagged 0 stayed where the potentials put them, and those tagged 2 moved as one body. The undoped stacks' and crystalline oxides' values were calculated beforehand in the DFT code, with the same PAW files. A threshold shift is the vacuum step of a blank, which is the same stack with a layer of HfO₂, less this stack's. The blank's layer has as many cations as this one. What HSE06 adds to the blank is taken from a blank with eight. No cell was tested for whether bonds still join the silica to the hafnia.", "check_against_measurements": "At this dose the method failed its check. With La, Al and Y, mean shifts from the blank were 0.37 V off, where predicting no shift gives 0.29, though the three came out in the measured order. From the stack with no layer, which wasn't the check's zero, they were 0.20 V off. The measured values were interpolated or scaled from other doses, and the other elements and quantities are unchecked at this one. Measured with La alone, in other stacks: −55 mV for each 10¹⁴/cm² (Suarez-Segovia et al., IEEE Electron Device Letters), and −0.35 V from a cap of unknown dose (Sato et al., VLSI Symposium 2008). No measured shift was compared for Na.", "limits": "There is no silicon channel, gate metal or fixed charge, and the layer was put at the interface by hand. The potentials have no explicit long-range electrostatics. PET-MAD's energies favour large dipoles more than r²SCAN's do, so it probably exaggerates differences between layers. The slab's free faces can set its gap. The melt's height is fixed by an assumed volume for each oxide, which the added thickness mostly repeats.", "note": "This is one small glass. Its step scatters from glass to glass by 0.6 to 1.2 V, depending on the layer, so only the mean of many is a prediction. A state's shares are as the DFT code divides it among the atoms, and another division would give other shares.", "zero_of_the_shifts": "The blank only adds HfO₂ to HfO₂, which should shift nothing, yet its vacuum step lies 0.41 ± 0.05 V from that of the stack with no layer, for an unknown cause. So the zero of these shifts is unsure by about that much, and those from the blank were mostly more negative than the measured ones.", "threshold_shift_of_all_cells_V": {"mean": -1.613, "standard_error": 0.081, "cells": 126, "mean_from_the_stack_with_no_layer": -1.198}, "r2SCAN": {"vacuum_step_hafnia_less_silica_eV": -0.42, "slab_gap_eV": 4.285, "highest_filled_state_shares": {"Si": 0.0, "O": 0.93, "Hf": 0.03, "La": 0.03, "Na": 0.0}, "lowest_empty_state_shares": {"Si": 0.0, "O": 0.41, "Hf": 0.5, "La": 0.07, "Na": 0.02}, "threshold_shift_V": -1.184, "largest_force_left_eV_per_angstrom": 0.381, "dopants": {"La": {"effective_coordination_number": 5.06, "oxygen_bond_angstrom": 2.417, "share_of_its_oxygens_on_Si": 0.47, "share_of_its_oxygens_on_Hf": 0.62}, "Na": {"effective_coordination_number": 4.58, "oxygen_bond_angstrom": 2.415, "share_of_its_oxygens_on_Si": 0.54, "share_of_its_oxygens_on_Hf": 0.62}}, "Si_O_Si_bridges": 39, "oxygens_on_one_Si": 19, "O_O_bonds": 0}, "structure_from_the_learned_potentials": {"cell_angstrom": [10.5, 10.5, 30.0], "elements": "Si Si Si O Si O Si O O O O Si Si Si Si O O Si O Si Si O O Si O Si O O Si O O Si O Si O Si Si O Si Si Si O O O O O O O O Si O O O O Si O O O O O O O O O O O O O O O O O O Hf Hf O O O O O O O O O Hf O O O O O O O O Hf O O O Hf O Hf O O Hf O Hf Hf Hf O O O Hf O O Hf Hf O O Hf O O Hf Hf O O O Hf Hf O O Hf Hf O Hf O O O O Hf Hf O O Hf O O La O O O O Na La O O La Na La O Na La O O Na O O O Na La Na", "tags": "101111000111011101011101101001101000010001110000010101001001000001010111211112112111222122212111221211221122222222112222112121111211212112121221111111111111111111111111", "positions_angstrom": [[10.03, 6.693, 13.758], [4.583, 10.281, 6.215], [4.236, 7.055, 10.625], [10.166, 2.434, 11.924], [8.21, 9.247, 12.958], [8.298, 4.255, 10.154], [7.96, 3.932, 8.6], [3.571, 0.845, 5.457], [2.392, 4.998, 7.719], [1.954, 10.09, 12.037], [5.676, 6.929, 9.775], [5.172, 5.672, 13.464], [2.43, 1.911, 5.974], [2.322, 9.643, 10.541], [4.386, 3.184, 10.453], [2.97, 0.521, 9.864], [4.439, 0.126, 7.818], [1.371, 2.715, 15.336], [9.932, 1.533, 7.473], [6.305, 3.286, 11.899], [8.952, 1.486, 11.499], [6.037, 6.881, 14.05], [4.771, 2.489, 8.995], [5.743, 1.671, 17.278], [5.677, 4.188, 10.655], [3.667, 1.329, 8.619], [3.157, 6.2, 9.801], [2.744, 3.464, 5.546], [8.448, 7.494, 6.772], [1.084, 6.455, 13.329], [4.394, 9.954, 13.978], [3.612, 7.319, 6.502], [9.764, 6.504, 15.361], [7.721, 10.218, 6.033], [0.664, 5.128, 5.853], [2.115, 6.365, 8.55], [6.062, 6.389, 8.24], [4.98, 2.274, 11.81], [2.249, 4.91, 6.094], [8.604, 1.15, 8.327], [9.87, 1.815, 5.869], [1.066, 8.986, 9.669], [7.13, 8.518, 12.043], [9.402, 7.712, 10.636], [9.361, 3.34, 5.532], [0.924, 1.578, 5.404], [7.606, 2.42, 8.142], [9.434, 7.773, 8.049], [8.337, 8.736, 5.731], [10.366, 7.836, 9.404], [4.711, 6.505, 7.38], [2.879, 3.477, 10.812], [7.852, 10.403, 7.646], [3.585, 8.543, 10.706], [9.651, 4.77, 6.275], [9.295, 4.494, 7.848], [0.696, 6.416, 9.279], [6.132, 10.405, 5.688], [3.072, 6.178, 5.446], [6.274, 4.441, 13.073], [4.128, 8.732, 5.916], [7.008, 7.414, 7.465], [8.808, 6.131, 5.941], [6.715, 4.896, 8.23], [2.352, 7.602, 7.511], [7.246, 1.108, 17.121], [8.712, 0.802, 5.29], [5.042, 2.309, 15.943], [2.51, 1.845, 7.601], [8.88, 1.015, 9.928], [4.469, 6.329, 12.089], [10.282, 2.633, 15.503], [8.684, 1.733, 24.637], [3.95, 6.9, 20.387], [4.655, 10.252, 19.855], [2.046, 6.392, 19.926], [4.906, 0.415, 17.898], [8.653, 3.484, 22.682], [3.93, 8.401, 18.724], [7.468, 4.609, 19.938], [0.999, 8.719, 24.71], [4.107, 8.114, 15.905], [4.838, 5.111, 21.052], [5.686, 6.71, 19.292], [4.808, 5.221, 23.167], [8.687, 8.725, 24.646], [8.651, 10.472, 22.69], [7.465, 9.714, 14.33], [5.928, 3.474, 22.87], [3.438, 1.725, 24.649], [8.656, 6.983, 22.681], [10.043, 1.754, 21.097], [0.683, 6.977, 22.881], [9.163, 3.606, 20.474], [1.394, 8.501, 15.65], [3.44, 5.674, 17.492], [3.439, 8.716, 24.637], [7.397, 6.974, 24.263], [5.923, 5.434, 16.65], [10.064, 5.229, 23.168], [9.839, 5.438, 20.995], [5.545, 3.02, 18.263], [7.392, 3.479, 24.263], [3.404, 6.954, 22.689], [5.031, 7.155, 17.411], [7.883, 9.695, 17.731], [10.064, 8.724, 23.18], [3.398, 10.478, 22.692], [3.399, 3.465, 22.683], [3.437, 5.212, 24.643], [10.064, 1.726, 23.175], [0.997, 1.727, 24.705], [0.994, 5.227, 24.701], [7.395, 10.476, 24.271], [0.286, 7.474, 19.661], [2.928, 3.617, 19.458], [0.676, 3.476, 22.884], [2.148, 10.472, 24.28], [6.248, 8.722, 24.694], [0.677, 10.474, 22.897], [5.808, 3.407, 20.226], [4.43, 4.221, 16.389], [6.243, 5.225, 24.692], [8.831, 7.75, 18.534], [8.684, 5.233, 24.634], [5.748, 8.753, 14.738], [1.696, 4.715, 18.387], [2.791, 0.267, 19.541], [4.704, 8.637, 21.116], [2.147, 6.968, 24.274], [8.485, 0.316, 20.575], [9.312, 9.528, 16.402], [4.807, 1.726, 23.172], [9.769, 8.696, 20.988], [6.245, 1.732, 24.696], [7.511, 2.128, 20.417], [6.904, 9.779, 19.738], [4.815, 8.72, 23.17], [10.396, 7.919, 16.719], [5.923, 10.475, 22.886], [9.262, 0.227, 18.837], [2.148, 3.472, 24.271], [5.929, 6.971, 22.872], [0.308, 6.187, 17.952], [3.201, 1.174, 13.225], [1.825, 3.241, 13.833], [9.268, 5.48, 12.942], [9.434, 8.188, 13.37], [4.133, 5.012, 14.51], [2.197, 6.17, 15.326], [0.955, 4.361, 11.947], [2.126, 3.721, 16.475], [8.962, 0.116, 12.4], [7.623, 6.992, 20.499], [8.149, 5.804, 16.941], [7.78, 6.386, 11.316], [7.587, 2.34, 12.037], [10.142, 0.249, 14.685], [2.692, 9.824, 17.076], [2.029, 1.195, 15.404], [6.529, 8.446, 16.737], [8.808, 3.432, 13.979], [4.816, 1.666, 20.904], [0.971, 8.726, 18.363], [0.092, 3.518, 19.031], [9.521, 1.972, 17.472], [2.128, 2.038, 20.718], [2.355, 8.412, 13.542]]}, "structure_after_r2SCAN": {"cell_angstrom": [10.5, 10.5, 30.0], "elements": "Si Si Si O Si O Si O O O O Si Si Si Si O O Si O Si Si O O Si O Si O O Si O O Si O Si O Si Si O Si Si Si O O O O O O O O Si O O O O Si O O O O O O O O O O O O O O O O O O Hf Hf O O O O O O O O O Hf O O O O O O O O Hf O O O Hf O Hf O O Hf O Hf Hf Hf O O O Hf O O Hf Hf O O Hf O O Hf Hf O O O Hf Hf O O Hf Hf O Hf O O O O Hf Hf O O Hf O O La O O O O Na La O O La Na La O Na La O O Na O O O Na La Na", "tags": "101111000111011101011101101001101000010001110000010101001001000001010111211112112111222122212111221211221122222222112222112121111211212112121221111111111111111111111111", "positions_angstrom": [[10.299, 6.762, 13.514], [4.583, 10.281, 6.215], [4.259, 7.069, 10.577], [10.486, 2.527, 11.549], [8.512, 9.515, 13.022], [8.035, 4.045, 10.24], [7.96, 3.932, 8.6], [3.571, 0.845, 5.457], [2.392, 4.998, 7.719], [2.074, 10.155, 12.066], [5.691, 7.029, 9.726], [5.498, 5.653, 13.225], [2.43, 1.911, 5.974], [2.348, 9.686, 10.565], [4.606, 3.222, 10.44], [2.999, 0.536, 9.866], [4.439, 0.126, 7.818], [1.704, 2.812, 15.065], [9.932, 1.533, 7.473], [6.831, 3.481, 11.426], [9.212, 1.57, 11.422], [6.432, 6.878, 13.69], [4.771, 2.489, 8.995], [6.139, 1.706, 16.746], [5.648, 4.432, 10.5], [3.667, 1.329, 8.619], [3.16, 6.174, 9.802], [2.744, 3.464, 5.546], [8.448, 7.494, 6.772], [1.337, 6.588, 13.03], [4.708, 10.088, 13.736], [3.612, 7.319, 6.502], [10.08, 6.49, 15.098], [7.721, 10.218, 6.033], [0.664, 5.128, 5.853], [2.115, 6.365, 8.55], [6.062, 6.389, 8.24], [5.527, 2.332, 11.521], [2.249, 4.91, 6.094], [8.604, 1.15, 8.327], [9.87, 1.815, 5.869], [1.108, 9.046, 9.651], [7.183, 8.928, 12.275], [9.364, 7.936, 10.562], [9.361, 3.34, 5.532], [0.924, 1.578, 5.404], [7.606, 2.42, 8.142], [9.434, 7.773, 8.049], [8.337, 8.736, 5.731], [10.392, 7.932, 9.386], [4.711, 6.505, 7.38], [3.116, 3.302, 10.952], [7.852, 10.403, 7.646], [3.593, 8.546, 10.661], [9.651, 4.77, 6.275], [9.295, 4.494, 7.848], [0.698, 6.477, 9.296], [6.132, 10.405, 5.688], [3.072, 6.178, 5.446], [6.678, 4.594, 12.688], [4.128, 8.732, 5.916], [7.008, 7.414, 7.465], [8.808, 6.131, 5.941], [6.715, 4.896, 8.23], [2.352, 7.602, 7.511], [7.682, 1.278, 16.628], [8.712, 0.802, 5.29], [5.38, 2.328, 15.446], [2.51, 1.845, 7.601], [8.93, 0.997, 9.896], [4.566, 6.431, 12.044], [10.618, 2.808, 15.174], [9.098, 1.829, 24.126], [4.384, 6.979, 19.878], [5.142, 10.324, 19.35], [2.472, 6.416, 19.537], [5.379, 0.407, 17.362], [9.068, 3.579, 22.172], [4.352, 8.437, 18.232], [7.908, 4.666, 19.336], [1.413, 8.815, 24.2], [4.498, 8.018, 15.344], [5.303, 5.201, 20.554], [6.115, 6.774, 18.794], [5.222, 5.317, 22.656], [9.101, 8.821, 24.136], [9.065, 10.568, 22.18], [7.815, 10.014, 14.394], [6.342, 3.57, 22.36], [3.852, 1.821, 24.138], [9.071, 7.079, 22.17], [10.444, 1.807, 20.598], [1.098, 7.073, 22.371], [9.562, 3.672, 19.995], [1.774, 8.481, 15.3], [3.832, 5.753, 17.121], [3.854, 8.812, 24.126], [7.812, 7.07, 23.752], [6.328, 5.425, 16.266], [10.478, 5.325, 22.657], [10.254, 5.534, 20.484], [5.914, 3.033, 17.764], [7.806, 3.574, 23.752], [3.819, 7.05, 22.178], [5.445, 7.181, 16.913], [8.269, 9.835, 17.096], [10.478, 8.82, 22.669], [3.812, 10.574, 22.181], [3.813, 3.561, 22.172], [3.852, 5.308, 24.132], [10.478, 1.822, 22.664], [1.411, 1.823, 24.194], [1.408, 5.323, 24.19], [7.809, 10.572, 23.76], [0.69, 7.448, 19.314], [3.441, 3.666, 19.006], [1.09, 3.572, 22.374], [2.563, 10.568, 23.77], [6.662, 8.818, 24.184], [1.091, 10.57, 22.386], [6.234, 3.473, 19.725], [4.821, 4.208, 16.144], [6.657, 5.321, 24.182], [9.214, 7.811, 18.067], [9.098, 5.329, 24.123], [6.106, 8.852, 14.29], [2.13, 4.783, 18.033], [3.262, 0.348, 18.999], [5.149, 8.718, 20.608], [2.561, 7.064, 23.763], [8.934, 0.341, 20.038], [9.819, 9.576, 15.96], [5.221, 1.822, 22.662], [10.146, 8.823, 20.501], [6.659, 1.827, 24.185], [7.937, 2.207, 19.92], [7.316, 9.863, 19.203], [5.23, 8.816, 22.66], [10.781, 7.922, 16.409], [6.337, 10.571, 22.376], [9.665, 0.296, 18.294], [2.562, 3.568, 23.761], [6.344, 7.067, 22.361], [0.664, 6.179, 17.637], [3.63, 1.372, 12.978], [2.189, 3.341, 13.589], [9.517, 5.606, 12.639], [9.538, 8.22, 13.215], [4.511, 4.93, 14.243], [2.641, 6.228, 14.957], [1.241, 4.434, 11.777], [2.506, 3.781, 16.178], [9.374, 0.222, 12.356], [7.997, 7.124, 19.979], [8.584, 5.7, 16.822], [7.772, 6.771, 11.515], [7.929, 2.388, 12.064], [10.935, 0.18, 14.238], [3.081, 9.831, 16.658], [2.343, 1.283, 15.132], [6.882, 8.493, 16.297], [8.948, 3.574, 13.844], [5.264, 1.714, 20.392], [1.399, 8.699, 18.015], [0.591, 3.52, 18.657], [9.879, 2.098, 17.065], [2.53, 2.065, 20.196], [2.861, 8.428, 13.322]]}, "run_times": ["melt and quench of 2 cells with the learned potential PET-MAD, 64 runs (168 atoms): 3,001 to 10,819 s each on 4 vCPUs (AMD EPYC, Intel Xeon).", "r²SCAN relaxation, 126 runs (168 atoms): 140 to 1,086 s each on 16 vCPUs (AMD EPYC, Intel Xeon).", "HSE06 single point, 4 runs (168 atoms): 629 to 934 s each on 16 vCPUs (AMD EPYC, Intel Xeon)."]}